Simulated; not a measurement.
{"formula": "LiF", "space_group": "Fm-3m", "property": "the optical frequencies, with the atoms that move in each", "method": {"name": "lattice dynamics at Γ, starting from the crystal as relaxed in rVV10", "program": "VASP 6.6.1", "run_in": "rVV10", "as_run": ["VASP calculated the vibrations at Γ from displacements in rVV10, for the relaxed crystal."], "in_general": "The harmonic frequencies at the zone centre of the primitive cell are calculated in the ground state's own method and magnetic order, for a metal or an insulator. They leave out the longitudinal shift, anharmonicity and the rest of the zone, so they can't show that a crystal is stable. Against 15 or more crystals' measurements, r²SCAN's and HSE06's highest frequency was typically 2 or 3% off, more if soft. Our DFT code gives the force constants, or VASP the forces on displaced atoms, from which our own scripts take them. The scripts impose the crystal's symmetry and the acoustic sum rule, and find the modes."}, "notes": ["VASP calculated the vibrations at Γ from displacements in rVV10, for the relaxed crystal."], "structure": {"cell": {"a": 4.031}, "sites": [["Li", "4a", 0, 0, 0], ["F", "4b", 0.5, 0.5, 0.5]], "relaxed_in": "rVV10", "starting_structure": "a measured one from the Crystallography Open Database"}, "values": {"lowest_optical_vibration_at_Γ_in_cm⁻¹": 296, "highest_vibration_at_Γ_without_the_longitudinal_shift_in_cm⁻¹": 296}, "notes_on_the_results": {"notes": ["Optical vibrations at Γ in cm⁻¹: 296 (×3). Its kinetic energy is 73% Li and 27% F. In a polar crystal these are the transverse frequencies.", "Each element's frequency in cm⁻¹, if one of its atoms moved in every primitive cell, all in step, with the other atoms held, as a root mean square over sites and directions: Li 253 and F 153. That leaves out the forces between an atom and its own copies, the nearest 2.9 Å away, so an atom that moved alone could be far faster. The root mean square of all the frequencies at Γ, with the three acoustic ones as zero, is 209 cm⁻¹."]}, "run_times": {"this_calculation": ["VASP, rVV10 forces in one displaced cell for Γ phonons, 2 runs (2 atoms, 8×8×8 k-mesh): 8 to 16 s each on 16 vCPUs."]}}